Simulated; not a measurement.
{"formula": "TlVPS5", "space_group": "C2/m", "property": "refractive index and optical absorption", "method": {"name": "r²SCAN by independent particles, moved to HSE06's gap, without excitons, local fields, phonons or spin–orbit coupling", "program": "dft", "known_error": "We have no test on magnets, and in our tests on 54 other crystals with direct gaps over 1.2 eV, it missed the refractive index measured below the gap by 3% on average."}, "notes": ["HSE06 can open a false gap in a magnetic chalcogenide, pnictide or intermetallic compound of V, Cr, Fe, Co or Ni that is really a metal, or make a real gap far too wide: in one of our tests three times the measured one.", "The onsets share the error of HSE06's gap. In our tests on 44 magnetic insulators of 3d metals, HSE06 missed the measured gap, mostly an edge of absorption, by 0.7 eV on average, and was usually too wide.", "Coordinates of k are in the reciprocal axes of the conventional cell.", "The remaining notes are on the crystal's structure and ground state.", "r²SCAN can choose the wrong magnetic order, or give one to a crystal that really has none."], "caution": "Some of these results are doubtful; see the notes after them.", "structure": {"cell": {"a": 17.8, "b": 6.884, "c": 6.534, "beta": 100.65}, "sites": [["Tl", "4i", 0.2186, 0, 0.2217], ["V", "4g", 0, 0.2121, 0], ["P", "4i", 0.368, 0, 0.778], ["S", "4i", 0.065, 0, 0.842], ["S", "4i", 0.2545, 0, 0.7185], ["S", "4i", 0.4179, 0, 0.0906], ["S", "8j", 0.0833, 0.2602, 0.3316]], "relaxed_in": "r²SCAN", "starting_structure": "a guess, made by putting other elements into another crystal's structure, and relaxing or resizing it with learned potentials"}, "values": {"refractive_index_at_long_wavelengths": 2.54, "electronic_permittivity": 6.44, "refractive_index_at_589_nm": 2.71, "refractive_index_at_589_nm_by_polarisation": {"at 27° from c": 2.53, "along b": 2.76, "at 38° from a": 2.83}, "birefringence_at_long_wavelengths": 0.364, "birefringence_at_589_nm": 0.297, "abbe_number": null, "onset_of_direct_absorption_at_1_per_μm_eV": 1.48, "onset_above_band_gap_eV": 0.11, "onset_of_direct_absorption_at_10_per_μm_eV": 2.53, "direct_absorption_at_589_nm_per_μm": 2.2, "efficiency_of_an_ideal_solar_cell_0.5_μm_thick_by_direct_absorption_percent": 28.5}, "ground_state": {"method": "r²SCAN", "program": "dft", "energy_above_hull_meV_per_atom": 0, "magnetic_order": "ferromagnetic", "kind_of_order_is_decided_in_this_method": false}, "notes_on_the_results": {"notes": ["Every transition is moved up by 1.02 eV, which makes the least direct gap 1.48 eV, as in HSE06. The band gap in HSE06 is 1.37 eV, and without phonons nothing is absorbed between the two.", "The transition across r²SCAN's least direct gap, at a point near k = (0, 0.14, 0.5), is weak: its Kane energy 2|p|²/m is 0.03 eV, as a mean over polarisations. The first transition at that point whose mean Kane energy is 1 eV or more lies 2.08 eV higher.", "Some polarisation reaches 1 per μm at 1.48 eV, and at 2.24 eV all of them do, a spread of 0.76 eV. The first polarisation lies at 43° from c and the last at 38° from c, 81° apart.", "Up to 8 eV, the mean ε₂, smoothed by 0.1 eV, has 5 peaks, of which the lowest in energy and the most prominent are 1.4 at 1.7 eV, 3.3 at 2.7 eV, 3.8 at 3.7 eV and 8.2 at 6.5 eV.", "Light of 589 nm lies above the direct gap, so the index there is the real part of a complex one, which we haven't tested and which can change fast with the wavelength. The mean index rises by 0.3132 from 656 to 486 nm, for an Abbe number of 5.5, which doesn't count, since the crystal absorbs at or near those wavelengths.", "Sunlight (AM1.5G) offers 34.0 mA/cm² above the band gap of 1.37 eV, of which a film 500 nm thick on a mirror, with no reflection at its front, absorbs 29.0 by direct transitions. With only the radiative loss of a perfect absorber with that gap, a film's efficiency would be 28.5%. That is as uncertain as the absorption near the edge.", "The shift exceeds the gap that it corrects, so the strength of the absorption near the edge is uncertain. Where that absorption is strong, the index is uncertain too, even at long wavelengths. In a magnet one shift for all transitions is crude, and those within an ion's own shell, which colour many such crystals, are missing. If p, d or f levels of Tl form a band edge, spin–orbit coupling mixes them, which can brighten a weak or forbidden transition, though not one that parity forbids, and can shrink the spread between polarisations.", "The remaining notes are on the crystal's structure and ground state.", "The magnetic order is undecided, since the lowest states are too close to rank with confidence.", "Calculated moments can open a gap as narrow as this crystal's in one that is really a metal, as r²SCAN's do in TaSe₂, though a real gap may also be wider."]}, "run_times": {"this_property": ["HSE06 single point with band energies (16 atoms, 20 k-points, bands at 6 k-points, spin-polarised): 63 s on 16 vCPUs (Intel Xeon).", "r²SCAN single point with independent-particle optics (16 atoms, 120 k-points, 60-point k-mesh for the optics, 144 bands, k·p interpolation between the k-points, spin-polarised): 71 s on 16 vCPUs (Intel Xeon).", "r²SCAN single point with independent-particle optics (16 atoms, 120 k-points, 1 k-point for the optics, 31 empty bands, spin-polarised): 3.3 min on 16 vCPUs (AMD EPYC).", "Together these used 89 vCPU-minutes."]}}